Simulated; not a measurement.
{"formula": "Ni(VO)2(PO4)2", "space_group": "P2_1/c", "property": "orbital make-up of the electronic states", "method": {"name": "r²SCAN+U (U = 2.4 eV on Ni and 1 eV on V), with Löwdin's projections of the states", "program": "our DFT code", "known_error": "In our tests on eleven compounds of Cr to Ni, VASP's U, which acts on other orbitals than our DFT code's, gave the d states 1 to 9 points more of the valence edge, in one made the lowest empty state another band's, and moved the d states' centre up by up to 0.4 eV and the anion's p down by up to 0.6 in the five where those were compared, while another choice of orbitals often changes a share by 10 to 60% of itself."}, "notes": ["Our DFT code projects the states on free atoms' orbitals, made orthogonal by Löwdin's method, and our own script averages over energy, so counts and shares are approximate.", "A shell's centre is the mean energy of the middle 80% of its filled states, over all its element's atoms, and its marks are the means around their 10% and 90% points. Its count includes its share of the bonds, so a formally empty shell has one too.", "What a shell has below the lowest energy that is counted, as in the 2s bands of N, O and F, is left out, so its count can be short.", "Energies are from the valence-band top, and states are counted down to −12 eV. A shell may have gaps between its marks, so its centre is a mean and needn't be a level. Weight in a distant band can pull a mark far out, and the centre too.", "The U lowers the filled states of the shell that it acts on and raises the empty ones, so these figures depend on its size.", "The shares of the highest filled and the lowest empty state are means over any states that are degenerate with them. Those within 0.3 eV can differ, since a flatter band nearby can outweigh that state.", "The rest of the states lies in shells that aren't named, such as most elements' outer s, or in no orbital, as between the atoms. Most metals' empty p shells aren't projected on, so their neighbours' counts and shares take in part of that weight.", "The remaining notes are on the crystal's structure and ground state.", "In our tests on oxides, the gap in r²SCAN with a U missed measured ones by 0.5 eV on average, and was about as often too wide as too narrow.", "r²SCAN+U can choose the wrong magnetic order, or give one to a crystal that really has none."], "caution": "The crystal's structure or ground state is in some doubt; see the notes after the results.", "values": {"filled_shells": {"Ni 3d": {"electrons_per_atom": 8.2, "centre_eV": -3.63, "lower_mark_eV": -6.3, "upper_mark_eV": -2.0}, "V 3d": {"electrons_per_atom": 2.9, "centre_eV": -3.61, "lower_mark_eV": -7.1, "upper_mark_eV": -0.1}, "P 3p": {"electrons_per_atom": 1.0, "centre_eV": -6.47, "lower_mark_eV": -7.7, "upper_mark_eV": -3.4}, "O 2p": {"electrons_per_atom": 5.0, "centre_eV": -4.21, "lower_mark_eV": -7.6, "upper_mark_eV": -1.8}}, "shares_within_0.3_eV_of_the_valence_band_top_percent": {"V 3d": 66, "O 2p": 30, "P 3p": 1, "the rest": 2}, "shares_within_0.3_eV_of_the_conduction_band_bottom_percent": {"V 3d": 74, "O 2p": 21, "P 3p": 1, "Ni 3d": 1, "the rest": 4}, "shares_of_the_highest_filled_state_percent": {"V 3d": 63, "O 2p": 34, "Ni 3d": 1, "P 3p": 1, "the rest": 2}, "shares_of_the_lowest_empty_state_percent": {"V 3d": 76, "O 2p": 19, "P 3p": 1, "the rest": 4}}, "structure": {"cell": {"a": 7.278, "b": 7.261, "c": 7.362, "beta": 120.01}, "sites": [["Ni", "2a", 0, 0, 0], ["V", "4e", 0.2596, 0.2226, 0.4589], ["P", "4e", 0.252, 0.6244, 0.2502], ["O", "4e", 0.0552, 0.7478, 0.6469], ["O", "4e", 0.2247, 0.0018, 0.9056], ["O", "4e", 0.231, 0.1576, 0.2307], ["O", "4e", 0.2651, 0.5081, 0.0861], ["O", "4e", 0.4429, 0.7493, 0.8626]], "relaxed_in": "r²SCAN+U (U = 2.4 eV on Ni and 1 eV on V)", "starting_structure": "a calculated one from the Materials Project"}, "ground_state": {"method": "r²SCAN+U", "program": "our DFT code", "energy_above_hull_meV_per_atom": 0, "magnetic_order": "antiferromagnetic"}, "notes_on_the_results": {"notes": ["The remaining notes are on the crystal's structure and ground state.", "The electrons with a U may settle in several states, and this is the lowest that a search found in this cell."]}, "run_times": {"this_property": ["Our DFT code, r²SCAN+U single point with density of states (60 atoms, 48 k-points, 320-point k-mesh for the density of states, spin-polarised): 5.0 min on 16 vCPUs (AMD EPYC)."]}}